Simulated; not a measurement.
{"formula": "Ba2V3O9", "space_group": "P2_1", "property": "band gap", "method": {"name": "HSE06, without phonons or spin–orbit coupling", "program": "dft", "known_error": "In our tests on seven magnetic oxides of Ti or V, HSE06's gap was 0.9 to 2.2 eV wider than the measured one."}, "notes": ["Excitations within a partly filled d shell can absorb light far below this gap.", "Coordinates of k are in the reciprocal axes of the conventional cell.", "The remaining notes are on the crystal's structure and ground state.", "r²SCAN+U can choose the wrong magnetic order, or give one to a crystal that really has none.", "A U can give moments to a compound with one d electron that really has none, as it does the metal SrVO₃, and VO₂, whose ions really pair."], "caution": "The crystal's structure or ground state is in some doubt; see the notes after the results.", "values": {"band_gap_eV": 3.26, "gap_type": "direct", "valence_top_at": "Γ", "conduction_bottom_at": "Γ", "least_direct_gap_eV": 3.26, "sizes_of_the_largest_moments_within_atomic_spheres_μB": {"V": 0.72}}, "structure": {"cell": {"a": 8.341, "b": 5.884, "c": 9.365, "beta": 114.53}, "sites": [["Ba", "2a", 0.2041, 0, 0.0904], ["Ba", "2a", 0.2041, 0.5313, 0.7327], ["V", "2a", 0.0832, 0.5011, 0.309], ["V", "2a", 0.486, 0.506, 0.1828], ["V", "2a", 0.4772, 0.2287, 0.4909], ["O", "2a", 0.0093, 0.7383, 0.2004], ["O", "2a", 0.0178, 0.2816, 0.1811], ["O", "2a", 0.0169, 0.9645, 0.5716], ["O", "2a", 0.2767, 0.5127, 0.049], ["O", "2a", 0.3223, 0.5054, 0.4252], ["O", "2a", 0.3397, 0.0112, 0.4253], ["O", "2a", 0.3792, 0.99, 0.9078], ["O", "2a", 0.4821, 0.7604, 0.702], ["O", "2a", 0.474, 0.2535, 0.7019]], "relaxed_in": "r²SCAN+U (U = 1 eV on V)", "starting_structure": "a measured one from the Crystallography Open Database"}, "ground_state": {"method": "r²SCAN+U", "program": "dft", "energy_above_hull_meV_per_atom": 0, "band_gap_eV": 1.69, "magnetic_order": "antiferromagnetic"}, "notes_on_the_results": {"notes": ["The valence bands are as high at the zone-boundary point k = (0.5, 0.5, −0.5), to within 0.01 eV.", "The conduction bands are as low at the zone-boundary point k = (0, 0, 0.5), to within 0.01 eV.", "The remaining notes are on the crystal's structure and ground state.", "In rougher runs, whose k-points may differ, another magnetic order has nearly the lowest one's energy, and a gap in r²SCAN+U that is about 0.4 eV narrower."]}, "run_times": {"this_property": ["HSE06 single point with band energies (28 atoms, 24 k-points, bands at 4 k-points, spin-polarised): 16 min on 16 vCPUs (AMD EPYC)."]}}